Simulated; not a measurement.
{"formula": "SrH2", "space_group": "P6_3/mmc", "property": "band gap under pressure", "method": {"name": "r²SCAN, from cells of slightly less and more volume with the shape and atoms relaxed, at 0 K", "program": "dft", "known_error": "In our tests of r²SCAN on nine mostly stiff crystals without moments, the gap's dE/d ln V was on average 1.0 eV from the measured one and its dE/dP 7 meV per GPa, though a soft crystal's error per GPa can be many times that."}, "notes": ["The remaining notes are on the crystal's structure and ground state.", "A real form can lie above another if it is made at high pressure or temperature. DFT can also misrank two forms, as r²SCAN puts rutile above anatase, and hcp Co above bcc.", "The gap in r²SCAN is typically 20 to 30% too narrow, by our tests."], "caution": "Some of these results are doubtful; see the notes after them.", "values": {"gap_slope_with_pressure_meV_per_GPa": 25.2, "gap_slope_with_log_volume_eV": -0.97, "least_direct_gap_slope_with_log_volume_eV": 1.19, "hydrostatic_bulk_modulus_GPa": 38.3}, "structure": {"cell": {"a": 4.107, "c": 5.698}, "sites": [["Sr", "2c", "1/3", "2/3", 0.25], ["H", "2a", 0, 0, 0], ["H", "2d", "1/3", "2/3", 0.75]], "relaxed_in": "r²SCAN", "starting_structure": "a calculated one from the Materials Project"}, "measured": ["The measured bulk modulus is 42.4 GPa, extrapolated to zero pressure from above about 7 GPa, at room temperature, by x-ray diffraction under compression, on a powder (Nakano et al., Science and Technology of Advanced Materials, 2026).", "A bulk modulus that is fitted to volumes under pressure depends on how fast the fit lets it rise with pressure, and can be off by several per cent. At room temperature it also tends to lie below its value at 0 K."], "ground_state": {"method": "r²SCAN", "program": "dft", "energy_above_hull_meV_per_atom": 45, "band_gap_eV": 1.82, "magnetic_order": "none"}, "notes_on_the_results": {"notes": ["With 2% less and more volume (steps of 0.02 in ln V), and the shape and atoms relaxed, the pressure changes by +0.80 and −0.73 GPa, which is a bulk modulus of 38.3 GPa. Each 1% of volume changes a by 0.20% and c by 0.59%.", "The r²SCAN gap changes by +21 meV when squeezed and by −18 meV when stretched, so dE/d ln V is −0.97 eV and dE/dP is 25.2 meV per GPa.", "The least direct gap changes by −24 meV when squeezed and by +24 meV when stretched, so its dE/d ln V is 1.19 eV and its dE/dP is −31.0 meV per GPa.", "A slope of under 1 eV in the volume is within the method's error, so even its sign is unsure.", "The remaining notes are on the crystal's structure and ground state.", "The crystal lies 45 meV per atom above another structure of this formula, a measured one (COD 4030810) in space group Pnma."]}, "run_times": {"this_property": ["r²SCAN relaxation in a fixed cell, 5 runs (6 atoms, 567 k-points, 1 step): 5 to 8 s each on 4 vCPUs (Intel Xeon), summing to 33 s.", "r²SCAN single point with band energies, 3 runs (6 atoms, 144 k-points, bands at 51 k-points): 9 s each on 4 vCPUs (Intel Xeon), summing to 27 s.", "Together these used 4.0 vCPU-minutes."]}}